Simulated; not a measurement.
{"formula": "YPd5Sn2", "space_group": "Immm", "property": "Bader charges", "method": {"name": "r²SCAN, with Bader's analysis of the density", "program": "our DFT code", "known_error": "In our tests on over 100 crystals, our DFT code's and VASP's mean charges of an element differed by 0.01 e in the median, and by about 0.3 e at most, in perchlorates, where our DFT code's match a calculation with all the electrons."}, "notes": ["Sites are numbered by element in the order of the structure's list, and are given only where an element's atoms differ by 0.05 e or more.", "A Bader charge is not an oxidation state: in a salt it's usually smaller, and in an alloy it also counts how the atoms share the space.", "Our own script averages the atoms' charges, and gives any maximum of the density on a bond between two like atoms of a non-metal or metalloid to those atoms.", "Electrons between the atoms, as in an electride, count as an atom's unless the density has a maximum there.", "The values leave out spin–orbit coupling."], "structure": {"cell": {"a": 4.203, "b": 5.697, "c": 12.644}, "sites": [["Y", "2a", 0, 0, 0], ["Pd", "2d", 0.5, 0, 0.5], ["Pd", "8l", 0, 0.2412, 0.3859], ["Sn", "4j", 0.5, 0, 0.2867]], "relaxed_in": "r²SCAN", "starting_structure": "a calculated one from the Alexandria database"}, "values": {"mean_charges_e": {"Y": 1.78, "Pd": -0.62, "Sn": 0.66}, "charges_of_unlike_sites_e": {"Pd1": -0.5, "Pd2": -0.65}, "mean_basin_volumes_Å3": {"Y": 14.5, "Pd": 19.5, "Sn": 19.6}}, "ground_state": {"method": "r²SCAN", "program": "our DFT code", "energy_above_hull_meV_per_atom": 54, "magnetic_order": "none"}, "run_times": {"this_property": ["Our DFT code, r²SCAN single point with Bader charges (8 atoms, 576 k-points): 28 s on 4 vCPUs (Intel Xeon)."]}}